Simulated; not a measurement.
{"formula": "YbCuAs2", "space_group": "P4/nmm", "property": "magnetic ground state among collinear orders", "method": {"name": "r²SCAN", "program": "dft", "known_error": "On compounds of Ce, Yb and the actinides in our tests, it told rightly whether a magnet has a net moment or is an antiferromagnet in 29 of 41, and gave moments to 30 of 43 that have no magnetic order."}, "notes": ["The moments are spins alone, and a site's is that within a sphere whose radius is about 0.4 of its atom's shortest bond.", "The values with spin–orbit coupling rest on a further run, with no atom moved and the spins started along c. All the others leave it out.", "r²SCAN binds trivalent Yb too weakly, by about 0.6 eV for each Yb atom beyond its usual error, and divalent YbCl₂ by 0.4, in our tests against measurement. It also puts Yb's filled 4f levels too high, which narrows the gap of a compound of divalent Yb or closes it."], "caution": "Some of these results are doubtful; see the notes after them.", "structure": {"origin_choice": 2, "cell": {"a": 3.899, "c": 9.726}, "sites": [["Yb", "2c", 0.25, 0.25, 0.2631], ["Cu", "2a", 0.75, 0.25, 0], ["As", "2b", 0.75, 0.25, 0.5], ["As", "2c", 0.25, 0.25, 0.846]], "relaxed_in": "r²SCAN", "starting_structure": "a calculated one from the Materials Project"}, "values": {"magnetic_order": "antiferromagnetic", "kind_of_order_is_decided_in_this_method": false, "net_moment_μB_per_formula_unit": 0.0, "site_moments_μB": {"Yb": [0.2, -0.2]}, "with_spin_orbit": {"sizes_of_spin_moments_μB": {"Yb": 0.13}}, "without_it_on_the_same_k_points": {"sizes_of_spin_moments_μB": {"Yb": 0.21}}, "list_of_orders": [{"order": "the ground state's order (spins opposed in none of the Yb–Yb pairs at 3.90 Å, none at 5.37 Å and all at 5.81 Å)", "energy_meV_per_magnetic_atom": -1.4}, {"order": "spins opposed in none of the Yb–Yb pairs at 3.90 Å, all at 5.37 Å and all at 5.81 Å", "energy_meV_per_magnetic_atom": -1.0}, {"order": "no moments", "energy_meV_per_magnetic_atom": 0}]}, "ground_state": {"method": "r²SCAN", "program": "dft", "energy_above_hull_meV_per_atom": 0}, "notes_on_the_results": {"notes": ["By their coarse meshes of k-points, the list's energies can be several meV off.", "The magnetic order is undecided, since the lowest states are too close to rank with confidence. The values are for one of them. Spins are parallel out to 5.51 Å, and opposed in all of the Yb–Yb pairs at 5.81 Å and in none at 7.70 Å. The spins form (001) layers 4.6 to 5.1 Å apart, two up and two down. Only some starts reach its moments, and DFT often gives such a metal moments that the real one lacks, so this one's may not be real.", "This is the lowest state found from eight collinear starts. The list's distances and energies, per Yb, are from rougher runs with fewer k-points, on the structure relaxed from parallel spins. With the full k-points, and relaxed only where that promised a gain, this state lies 0.5 meV per Yb below the state without moments. Relaxing this order promised next to no gain, so its structure is the one to which the parallel start relaxed.", "Spin–orbit coupling takes the ground state's density of states at the Fermi level from 0.79 to 1.12 per eV per atom. So large a change may come from a sharp peak, and is then unreliable."]}}